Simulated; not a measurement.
{"formula": "Ti2NiPd", "space_group": "Pm", "property": "relaxed structure and formation energy", "method": {"name": "r²SCAN", "program": "dft", "known_error": "On alloys and other crystals with few anions or none in our tests, it missed measured formation enthalpies by 0.05 eV per atom and volumes by 1.5% on average. Its competing phases and elements may have used any of our builds. Put on one zero, their energies agreed within 0.13 meV per atom in nine of ten, but about one magnetic run in fifty ended in another state."}, "notes": ["A learned potential took the relaxation's first steps, and DFT finished it. No distortion of lower symmetry was looked for, except any that an order of spins or orbitals brings, so the crystal may be unstable against one.", "The hull is built from a list of measured and predicted phases of these elements, in the same method. Most of those were relaxed by a learned potential and then loosely by DFT, which in a few left the potential's cell as it was.", "In our tests the cohesive energies of 22 transition metals missed by 0.4 eV per atom on average, and a compound carries its elements' errors in proportion.", "The states at the Fermi level are averaged over about 0.1 eV.", "A label such as Ti1 counts that element's sites, in the structure's order.", "The formation energy is relative to ω-Ti (lower in r²SCAN than its usual form), ferromagnetic fcc Ni and fcc Pd (ferromagnetic in r²SCAN, unlike the real metal; the moments lower that metal by about 10 meV per Pd atom)."], "caution": "Some of these results are doubtful; see the notes after them.", "structure": {"cell": {"a": 2.773, "b": 4.378, "c": 4.798, "beta": 96.01}, "sites": [["Ti", "1a", 0, 0, 0], ["Ti", "1b", 0.1598, 0.5, 0.6018], ["Ni", "1a", 0.6036, 0, 0.4871], ["Pd", "1b", 0.5588, 0.5, 0.1324]], "relaxed_in": "r²SCAN", "before_relaxation": {"source": "a calculated one from the Open Quantum Materials Database", "space_group": "Pm", "cell": {"a": 2.748, "b": 4.431, "c": 4.791, "beta": 93.3}, "sites": [["Ti", "1a", 0, 0, 0], ["Ti", "1b", 0.0939, 0.5, 0.5957], ["Ni", "1a", 0.5581, 0, 0.4869], ["Pd", "1b", 0.5377, 0.5, 0.1218]]}}, "values": {"formation_energy_eV_per_atom": -0.419, "energy_above_hull_meV_per_atom": 62, "cohesive_energy_eV_per_atom": 4.95, "band_gap_eV": 0.0, "states_at_fermi_level_per_eV_per_atom": 0.86, "unenhanced_sommerfeld_coefficient_mJ_per_K2_per_mol_of_atoms": 2.02, "density_g_per_cm3": 7.48, "volume_Å3_per_atom": 14.49, "magnetic_order": "antiferromagnetic", "kind_of_order_is_decided_in_this_method": false, "net_moment_μB_per_formula_unit": 0.0, "dimensions_of_bonding": 3, "is_polar": true, "nearest_neighbours_Å": {"Ti–Ni": 2.59, "Ti–Pd": 2.61}, "neighbours": {"Ti1": "4 Ni (3 at 2.59 to 2.73 and 1 at 3.12 Å), 4 Pd (2 at 2.62 and 2 at 2.72 Å) and 4 Ti (2 at 2.77 and 2 at 2.97 Å) [anticuboctahedron]", "Ti2": "4 Ni (2 at 2.60 and 2 at 2.70 Å), 4 Pd (3 at 2.61 to 2.67 and 1 at 3.19 Å) and 4 Ti (2 at 2.77 and 2 at 2.97 Å)", "Ni": "8 Ti (7 at 2.59 to 2.73 and 1 at 3.12 Å), 2 Pd at 2.77 Å and 2 Ni at 2.77 Å [anticuboctahedron]", "Pd": "8 Ti (7 at 2.61 to 2.72 and 1 at 3.19 Å), 2 Ni at 2.77 Å and 2 Pd at 2.77 Å [anticuboctahedron]"}, "lowest_mixture_of_other_formulas": [{"formula": "Ti2Ni2Pd", "space_group": "P4/mbm", "share_of_atoms": 0.625, "formation_energy_eV_per_atom": -0.498, "structure_is_from": "Alexandria"}, {"formula": "Ti2Pd", "space_group": "I4/mmm", "share_of_atoms": 0.375, "formation_energy_eV_per_atom": -0.453, "structure_is_from": "the Materials Project"}], "energy_above_that_mixture_meV_per_atom": 62}, "notes_on_the_results": {"notes": ["Another structure of this formula, one from the Materials Project in space group Pmm2, lies 9 meV per atom above the crystal.", "The magnetic order is undecided, since the lowest states are too close to rank with confidence. DFT often gives a metal weak moments that the real one lacks, so this one's may not be real."]}, "run_times": {"relaxation_and_ground_state": ["The learned potential PET-OMat, first guess at the structure, which DFT may not use (4 atoms): 9 s on 4 vCPUs (AMD EPYC).", "r²SCAN single point, 6 runs (4 atoms): from 16 s (768 k-points, light settings) to 45 s (768 k-points, spin-polarised, light settings) on 4 vCPUs, summing to 3.0 min.", "r²SCAN single point, 11 runs (8 atoms, spin-polarised): from 8 s (384 k-points, light settings) to 74 s (392 k-points, light settings) on 16 vCPUs, summing to 5.8 min.", "r²SCAN relaxation, 4 runs (spin-polarised): from 36 s (4 atoms, 648 k-points, 7 steps) to 1.7 min (4 atoms, 3,600 k-points, 7 steps) on 16 vCPUs, summing to 4.3 min.", "r²SCAN single point with band energies (8 atoms, 1,800 k-points, bands at 525 k-points, spin-polarised): 93 s on 16 vCPUs (Intel Xeon).", "Together these used 3.3 vCPU-hours."]}}